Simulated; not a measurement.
{"formula": "SrCr3Ti4O12", "space_group": "Im-3", "property": "orbital make-up of the electronic states", "method": {"name": "r²SCAN+U (U = 1 eV on Cr and 1.4 eV on Ti), with Löwdin's projections of the states", "program": "our DFT code", "known_error": "In our tests on eleven compounds of Cr to Ni, VASP's U, which acts on other orbitals than our DFT code's, gave the d states 1 to 9 points more of the valence edge, in one made the lowest empty state another band's, and moved the d states' centre up by up to 0.4 eV and the anion's p down by up to 0.6 in the five where those were compared, while another choice of orbitals often changes a share by 10 to 60% of itself."}, "notes": ["Our DFT code projects the states on free atoms' orbitals, made orthogonal by Löwdin's method, and our own script averages over energy, so counts and shares are approximate.", "A shell's centre is the mean energy of the middle 80% of its filled states, over all its element's atoms, and its marks are the means around their 10% and 90% points. Its count includes its share of the bonds, so a formally empty shell has one too.", "What a shell has below the lowest energy that is counted, as in the 2s bands of N, O and F, is left out, so its count can be short.", "Energies are from the valence-band top, and states are counted down to −12 eV. A shell may have gaps between its marks, so its centre is a mean and needn't be a level. Weight in a distant band can pull a mark far out, and the centre too.", "The U lowers the filled states of the shell that it acts on and raises the empty ones, so these figures depend on its size.", "The shares of the highest filled and the lowest empty state are means over any states that are degenerate with them. Those within 0.3 eV can differ, since a flatter band nearby can outweigh that state.", "The rest of the states lies in shells that aren't named, such as most elements' outer s, or in no orbital, as between the atoms. Most metals' empty p shells aren't projected on, so their neighbours' counts and shares take in part of that weight.", "The empty d shell of Sr is projected on for the shares, and not for the counts.", "The d shell of Sr is wide enough to take in part of the neighbours' states, so its weight in the filled states can be too high.", "The remaining notes are on the crystal's structure and ground state.", "In our tests on oxides, the gap in r²SCAN with a U missed measured ones by 0.5 eV on average, and was about as often too wide as too narrow.", "r²SCAN+U can choose the wrong magnetic order, or give one to a crystal that really has none."], "caution": "The crystal's structure or ground state is in some doubt; see the notes after the results.", "values": {"filled_shells": {"Cr 3d": {"electrons_per_atom": 4.4, "centre_eV": -1.4, "lower_mark_eV": -5.2, "upper_mark_eV": -0.1}, "Ti 3d": {"electrons_per_atom": 1.9, "centre_eV": -5.28, "lower_mark_eV": -6.5, "upper_mark_eV": -2.9}, "O 2p": {"electrons_per_atom": 5.0, "centre_eV": -4.47, "lower_mark_eV": -6.3, "upper_mark_eV": -2.7}}, "shares_within_0.3_eV_of_the_valence_band_top_percent": {"Cr 3d": 75, "O 2p": 16, "Ti 3d": 2, "Sr 4d": 1, "the rest": 7}, "shares_within_0.3_eV_of_the_conduction_band_bottom_percent": {"Ti 3d": 93, "O 2p": 3, "Cr 3d": 3}, "shares_of_the_highest_filled_state_percent": {"Cr 3d": 73, "O 2p": 19, "Ti 3d": 1, "the rest": 7}, "shares_of_the_lowest_empty_state_percent": {"Ti 3d": 100}}, "structure": {"cell": {"a": 7.511}, "sites": [["Sr", "2a", 0, 0, 0], ["Cr", "6b", 0, 0.5, 0.5], ["Ti", "8c", 0.25, 0.25, 0.25], ["O", "24g", 0, 0.1855, 0.3004]], "relaxed_in": "r²SCAN+U (U = 1 eV on Cr and 1.4 eV on Ti)", "starting_structure": "a calculated one from the Open Quantum Materials Database"}, "ground_state": {"method": "r²SCAN+U", "program": "our DFT code", "energy_above_hull_meV_per_atom": 38, "magnetic_order": "antiferromagnetic"}, "notes_on_the_results": {"notes": ["The remaining notes are on the crystal's structure and ground state.", "The lowest calculated mixture of competing phases rests on the fitted energy of Cr, with which that metal's compounds are usually off by 0.1 eV for each of its atoms, and seldom by over 0.3. Alloys and other metal-rich compounds of Cr are left out in r²SCAN+U, and one of them might lower the mixture.", "The electrons with a U may settle in several states, and this is the lowest that a search found in this cell."]}, "run_times": {"this_property": ["Our DFT code, r²SCAN+U single point with density of states, 2 runs (40 atoms, 4×4×4 k-mesh, 8×8×8 k-mesh for the density of states, spin-polarised): 47 to 53 s each on 16 vCPUs (AMD EPYC).", "Of these, the runs added for the analysis of the shells (methods run: r²SCAN+U) used 14 vCPU-minutes.", "Of these, the runs added for the analysis of the band edges (methods run: r²SCAN+U) used 13 vCPU-minutes.", "A calculation may also rest on runs that weren't added for it."]}}